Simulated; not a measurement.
{"formula": "CeCu6O8Br", "space_group": "Fm-3m", "property": "optical response and colour of a metal", "method": {"name": "r²SCAN", "program": "dft", "known_error": "In our tests on 21 metals, its reflectance near 633 nm missed the measured one by 4 percentage points in the median, but by 19 to 28 in copper, TiN and AuAl₂, and in an earlier test by 38 in VN."}, "notes": ["The spectrum is that of independent particles, without local fields or spin–orbit coupling. The free electrons' damping isn't calculated, but taken as 0.1 eV. The transitions between bands are smeared by 0.1 eV, and their lifetimes, which would smooth peaks and dips, are left out.", "A reflectance is a flat surface's at normal incidence, and the colour is that of its mirror reflection in daylight. They and ε are means over polarisations. The film is free-standing and has that mean ε, and the sunlight is AM1.5G. The sphere is far smaller than the wavelength, and a value for a range is a mean over photon energy.", "The remaining notes are on the crystal's structure and ground state.", "r²SCAN leaves the 4f electron of trivalent Ce at the Fermi level, which can make an insulator a metal. A partly filled 4f shell has several states in r²SCAN, and a calculation can end in one that is up to 0.1 eV per atom above the lowest.", "Without a U, r²SCAN can turn an insulating oxide or halide with moments into a metal.", "r²SCAN can give a metal moments that are too large, or that the real one lacks, and can choose the wrong order."], "caution": "Some of these results are doubtful; see the notes after them.", "structure": {"cell": {"a": 9.283}, "sites": [["Ce", "4a", 0, 0, 0], ["Cu", "24d", 0, 0.25, 0.25], ["O", "32f", 0.1448, 0.1448, 0.1448], ["Br", "4b", 0.5, 0.5, 0.5]], "relaxed_in": "r²SCAN", "starting_structure": "a guess, made by putting other elements into another crystal's structure, and relaxing or resizing it with learned potentials"}, "values": {"unscreened_plasma_energy_of_free_electrons_eV": null, "lowest_plasmon_eV": null, "interband_onset_eV": null, "reflectance_percent": {"450 nm": 25, "550 nm": 25, "633 nm": 27, "650 nm": 26}, "permittivity_at_633_nm": {"ε1": 6.5, "ε2": 5.4}, "interband_ε2": {"0.5 eV": 7.1, "0.75 eV": 3.4, "1 eV": 3.5, "1.25 eV": 4.5, "1.5 eV": 5.7, "2 eV": 5.7, "3 eV": 4.7, "5 eV": 2.6}, "colour_CIELAB": {"L*": 58, "a*": 1, "b*": 1, "C*": 2}, "sunlight_absorbed_by_an_opaque_piece_percent": 74, "daylight_through_a_10_nm_film_percent": 57, "width_of_hyperbolic_range_eV": null, "absorption_of_a_small_sphere_in_water_um2_per_um3": {"400 to 700 nm": 14, "700 to 1350 nm": 5.3}, "mean_interband_ε2_from_800_to_2500_nm": 4.4}, "ground_state": {"method": "r²SCAN", "program": "dft", "energy_above_hull_meV_per_atom": 0, "magnetic_order": "ferrimagnetic"}, "notes_on_the_results": {"notes": ["In this method it is a semimetal, whose few free carriers depend on how the Fermi level is smeared. Their plasma energy comes out about 0.8 eV (0.9 along a, 0.9 along b and 0.3 along c), which is too rough to count as a value, and the plasmon gets none either.", "Up to 8 eV, the mean ε₂ of the transitions between bands has local peaks of 5.9 at 1.4 eV and 4.0 at 6.6 eV. It is already over 1 at 0.3 eV, the lowest energy that is looked at, so no onset is given.", "At 633 nm, depending on the polarisation, the reflectance runs from 23 to 28%, a contrast of 5 points.", "Between 0.5 and 5 eV, a small sphere of it in water absorbs with its most prominent peak at 3.96 eV, where its cross-section for each volume is 36 μm² per μm³ and ε is 1.4 + 4.0i for the polarisation that absorbs most. The sphere's plasmon needs ε₁ near −3.5 and a small ε₂.", "From 0.3 eV, the lowest energy that is looked at, to 0.68 eV, ε₁ is negative for one polarisation and positive for another. But to count as hyperbolic it has to be larger in size than ε₂ in both, and no such range is 0.05 eV wide. Within that stretch it comes nearest at 0.44 eV, where ε is −9.4 + 14i along a and 9.3 + 3.7i along c.", "r²SCAN puts the filled d bands of Cu too high, so any transitions from them begin too low, in a true metal by some tenths of an eV. These are the figures of the magnetic order that is given, and can change much with that order. The plasma energy and colour can be far off if the moments are false. Correlation, which makes the electrons of a narrow f band heavier, is left out, so the real plasma energies are probably lower. Its magnetic order, with its orbitals, has less symmetry than the structure, and so adds to any difference between polarisations. Domains, or warmth, would average that part out. r²SCAN misplaces the f levels of Ce, so the transitions from or to them are unreliable.", "The order of its spins splits polarisations that the structure makes alike, so its contrast between polarisations and any hyperbolic range may owe something to that order, and aren't given as values."]}, "run_times": {"this_property": ["r²SCAN single point with independent-particle optics (16 atoms, 432 k-points, 76 empty bands, k·p interpolation between the k-points, spin-polarised): 19 min on 16 vCPUs (Intel Xeon)."]}}